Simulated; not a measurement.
{"material": "amorphous La₀.₈Nb₀.₂O₁.₇ on monolayer WS₂", "family": "amorphous insulators on monolayer channels", "design": {"channel": "WS2", "host": "La", "guest": "Nb", "share": 0.2, "nitrogen": 0}, "what": "one periodic stack of amorphous La₀.₈Nb₀.₂O₁.₇ and monolayer WS₂, with two interfaces", "formula": "La32Nb8W12H8O72S24", "method": "A stack is periodic, with one perfect trigonal prismatic sheet of 12 formula units between the two faces of a film of the insulator. The film was melted and quenched alone by the learned potential PET-MAD, with every mass set to 25 u, and four hydrogens on each face, which extra anions balance (two H₂O in an oxide). Restraints kept it within 21 Å, the anions apart, and each hydrogen on an anion near its face. That potential, with D3's dispersion, laid the sheet on the film and set the stack's height. Then r²SCAN+rVV10 relaxed its atoms for up to about eight steps at Γ, and r²SCAN at one other k-point lined up the sheet and the film's middle by the potentials at their atoms. The insulator's edges are medians over 6 cells of the glass alone, which PET-MAD quenched and r²SCAN relaxed. They are from PBE0 with 1/ε∞ of exact exchange, in one snapshot of PET-MAD's zero-point and 300 K vibrations. The sheet is cut from the 2H crystal, as r²SCAN+rVV10 relaxes that. Its edges are the free sheet's in HSE06, each moved as spin–orbit coupling moves r²SCAN's. The code is our DFT code, but for the crystal, the spin–orbit shifts and the glass's ε∞, which are VASP's.", "check_against_measurements": {"summary": "This method failed its check, against 20 barriers for holes by photoemission on MoS₂ and WS₂ of one or more layers. A change of insulator was 1.31 eV off (root mean square), where 0.5 was allowed and predicting no change gives 1.28. The values were 1.0 eV off, and the worst, one each of TiO₂ and ZnO, 2.5 eV. Three changes of channel on silica were 0.95 eV off, against 0.57. Six conduction edges by internal photoemission were from 0.4 eV too low to 1.4 eV too high. These figures are from before hydrogen was tethered to the anions in the melt. The channel's gap, which the barrier for electrons subtracts, is unchecked, as are the density, the permittivity and the bonds.", "properties": {}}, "caveats": ["The barriers rest on the dipoles of the film's faces, which the potential and the assumed amount of hydrogen set, and the standard errors leave that out. The potential feels no long-range field, and nothing keeps a film unpolarised. So a stack's barriers are for the film's middle, between faces whose own can differ by 2 eV. An insulator that is grown on a sheet may meet it quite differently, and its screening of the sheet's gap isn't included.", "A stack has a gap if r²SCAN gives it over 0.3 eV at its one k-point. The others are averaged in, and the mean is unsound if they are the majority.", "By our own rule, a cell is partly crystallised if its cations' strongest Bragg peak is over half a perfect crystal's. Glassy ones have 0.15 to 0.4 of it, and some lie between.", "The hybrid's gaps of these glasses can miss those of real films by about 2 eV either way. Silica's is 9.9 eV against a measured 8.9 (Afanas'ev and Stesmans, 2000).", "The quick quench leaves defects in some films, such as molecules of water, or silicon with under four anions."], "this_stack": {"electron_barrier_ev": 2.952, "hole_barrier_ev": 0.385, "r2scan_gap_at_one_k_point_ev": 1.565}, "mean_of_all_stacks": {"electron_barrier_ev": 3.035, "hole_barrier_ev": 0.305, "percent_with_a_gap": 100.0}, "partly_crystallised": false, "strongest_bragg_peak_of_the_cations": 0.281, "closest_pair_across_without_hydrogen": {"atoms": "S–O", "angstrom": 2.68}, "hydrogens_on_no_anion": 0, "oxygens_with_two_or_more_hydrogens": 1, "quench_ps": 15.0, "structure_from_learned_potential": {"lattice_angstrom": [[10.97, 0.0, 0.0], [-5.485, 9.5, 0.0], [0.0, 0.0, 24.903]], "sites_fractional": [["W", 0.1953, 0.6894, 0.0666], ["S", 0.8625, 0.3555, 0.0044], ["S", 0.8627, 0.3543, 0.1302], ["W", 0.3623, 0.0212, 0.0661], ["S", 0.0284, 0.6857, 0.0025], ["S", 0.0297, 0.6901, 0.1292], ["W", 0.195, 0.1873, 0.0647], ["S", 0.8613, 0.8532, 0.0026], ["S", 0.8642, 0.8548, 0.1274], ["W", 0.3628, 0.5213, 0.0663], ["S", 0.0275, 0.1886, 0.0028], ["S", 0.0274, 0.1858, 0.1273], ["W", 0.5288, 0.8543, 0.0661], ["S", 0.1961, 0.5226, 0.0052], ["S", 0.196, 0.522, 0.1295], ["W", 0.5261, 0.3528, 0.0671], ["S", 0.1969, 0.0214, 0.002], ["S", 0.194, 0.021, 0.128], ["W", 0.6953, 0.6886, 0.0658], ["S", 0.3633, 0.3557, 0.0029], ["S", 0.3568, 0.3521, 0.1281], ["W", 0.8604, 0.0199, 0.0651], ["S", 0.5289, 0.6875, 0.0028], ["S", 0.5294, 0.6876, 0.1293], ["W", 0.6962, 0.1879, 0.0668], ["S", 0.3622, 0.855, 0.0034], ["S", 0.3625, 0.8554, 0.1291], ["W", 0.8653, 0.5219, 0.067], ["S", 0.5302, 0.1897, 0.0044], ["S", 0.5282, 0.1874, 0.1296], ["W", 0.0293, 0.8535, 0.0647], ["S", 0.6955, 0.5189, 0.0059], ["S", 0.6959, 0.5213, 0.1277], ["W", 0.0281, 0.3549, 0.0672], ["S", 0.6942, 0.0216, 0.003], ["S", 0.6963, 0.0203, 0.1289], ["La", 0.5794, 0.4079, 0.7387], ["La", 0.9577, 0.3538, 0.314], ["O", 0.4102, 0.5942, 0.423], ["La", 0.5338, 0.6575, 0.85], ["O", 0.5387, 0.1613, 0.3244], ["O", 0.4631, 0.3561, 0.3774], ["O", 0.3257, 0.963, 0.7776], ["O", 0.0214, 0.5335, 0.8413], ["O", 0.5934, 0.6068, 0.6738], ["O", 0.457, 0.1806, 0.703], ["O", 0.6148, 0.3301, 0.5971], ["La", 0.9067, 0.7138, 0.8298], ["O", 0.2476, 0.2201, 0.293], ["Nb", 0.1874, 0.279, 0.7781], ["La", 0.9447, 0.1098, 0.6558], ["O", 0.3393, 0.2309, 0.5325], ["O", 0.5098, 0.4266, 0.2285], ["O", 0.1641, 0.0957, 0.4323], ["O", 0.1736, 0.1009, 0.7781], ["La", 0.7326, 0.6242, 0.2465], ["La", 0.6899, 0.3233, 0.8646], ["La", 0.9493, 0.6424, 0.4578], ["O", 0.6944, 0.5587, 0.8858], ["O", 0.8689, 0.7824, 0.5026], ["O", 0.6759, 0.1379, 0.5182], ["O", 0.0262, 0.2714, 0.8089], ["La", 0.621, 0.6244, 0.3898], ["O", 0.0328, 0.7918, 0.7441], ["O", 0.912, 0.1221, 0.456], ["O", 0.8409, 0.4364, 0.5278], ["O", 0.8008, 0.8685, 0.2444], ["O", 0.8791, 0.7343, 0.3755], ["La", 0.5431, 0.0312, 0.7298], ["O", 0.9628, 0.6766, 0.263], ["La", 0.0757, 0.3948, 0.8932], ["La", 0.7079, 0.6838, 0.583], ["O", 0.5069, 0.1628, 0.4332], ["Nb", 0.8087, 0.4222, 0.6149], ["Nb", 0.6338, 0.3292, 0.3692], ["O", 0.7906, 0.9913, 0.7363], ["O", 0.2773, 0.9029, 0.6707], ["O", 0.7827, 0.4886, 0.792], ["O", 0.2892, 0.5466, 0.5933], ["O", 0.7054, 0.4752, 0.4318], ["La", 0.2535, 0.729, 0.8179], ["Nb", 0.6297, 0.9986, 0.5734], ["O", 0.0631, 0.9484, 0.318], ["O", 0.5133, 0.7904, 0.7061], ["O", 0.536, 0.8504, 0.8207], ["O", 0.1655, 0.9357, 0.5605], ["O", 0.7192, 0.2009, 0.7841], ["La", 0.9326, 0.9763, 0.3879], ["La", 0.2852, 0.6974, 0.374], ["La", 0.3014, 0.0831, 0.3469], ["O", 0.4354, 0.8647, 0.443], ["La", 0.3338, 0.5475, 0.6852], ["O", 0.2043, 0.4094, 0.4982], ["La", 0.3002, 0.0782, 0.8586], ["O", 0.72, 0.4618, 0.3173], ["O", 0.1878, 0.4452, 0.3497], ["O", 0.8996, 0.6204, 0.6104], ["O", 0.6574, 0.0659, 0.6425], ["La", 0.3819, 0.6756, 0.5081], ["O", 0.1367, 0.0471, 0.6715], ["O", 0.2252, 0.2727, 0.8672], ["La", 0.6426, 0.8907, 0.2867], ["O", 0.696, 0.7008, 0.7749], ["La", 0.0298, 0.0921, 0.2503], ["O", 0.3668, 0.4412, 0.7715], ["O", 0.1353, 0.8411, 0.8614], ["O", 0.8002, 0.8571, 0.8732], ["O", 0.6808, 0.8729, 0.3785], ["La", 0.3225, 0.4508, 0.2693], ["O", 0.7809, 0.2864, 0.3874], ["O", 0.808, 0.8579, 0.6502], ["Nb", 0.038, 0.7537, 0.3281], ["O", 0.4952, 0.5139, 0.5333], ["O", 0.1541, 0.8348, 0.4138], ["O", 0.1274, 0.3024, 0.7111], ["La", 0.1529, 0.743, 0.5989], ["O", 0.2378, 0.8447, 0.315], ["La", 0.5902, 0.3302, 0.5035], ["O", 0.5948, 0.813, 0.5574], ["Nb", 0.6847, 0.7936, 0.7122], ["O", 0.1691, 0.6952, 0.51], ["O", 0.6964, 0.1521, 0.2569], ["O", 0.9288, 0.346, 0.6177], ["O", 0.3045, 0.5831, 0.8706], ["La", 0.6653, 0.0588, 0.4265], ["La", 0.9519, 0.2932, 0.5245], ["La", 0.3608, 0.1328, 0.6199], ["O", 0.5732, 0.6425, 0.3017], ["O", 0.3578, 0.3559, 0.634], ["La", 0.7736, 0.0508, 0.8329], ["O", 0.0834, 0.3282, 0.2455], ["O", 0.839, 0.2303, 0.8923], ["O", 0.428, 0.9315, 0.5641], ["Nb", 0.3058, 0.3788, 0.5654], ["O", 0.8384, 0.0554, 0.5683], ["O", 0.3804, 0.7179, 0.2795], ["O", 0.7753, 0.4091, 0.6889], ["La", 0.3057, 0.9615, 0.4796], ["La", 0.9417, 0.4236, 0.7548], ["La", 0.0296, 0.0227, 0.5209], ["O", 0.0342, 0.5896, 0.362], ["O", 0.903, 0.1111, 0.3212], ["O", 0.5082, 0.0764, 0.8858], ["Nb", 0.1872, 0.9549, 0.7245], ["O", 0.1807, 0.5925, 0.7371], ["La", 0.255, 0.3444, 0.417], ["O", 0.4895, 0.2822, 0.8228], ["O", 0.1078, 0.2245, 0.5781], ["H", 0.3238, 0.7583, 0.2677], ["H", 0.4886, 0.3355, 0.2158], ["H", 0.679, 0.1736, 0.2212], ["H", 0.6236, 0.1609, 0.2831], ["H", 0.3209, 0.3414, 0.876], ["H", 0.7058, 0.5803, 0.9237], ["H", 0.8259, 0.8677, 0.9107], ["H", 0.5122, 0.0185, 0.9139]]}, "structure_after_r2scan": {"lattice_angstrom": [[10.97, 0.0, 0.0], [-5.485, 9.5, 0.0], [0.0, 0.0, 24.903]], "sites_fractional": [["W", 0.2518, 0.6894, 0.0677], ["S", 0.9171, 0.3573, 0.0068], ["S", 0.9184, 0.355, 0.1322], ["W", 0.4184, 0.0227, 0.0664], ["S", 0.0844, 0.6864, 0.0041], ["S", 0.0875, 0.6923, 0.1313], ["W", 0.2506, 0.1875, 0.0646], ["S", 0.9165, 0.854, 0.004], ["S", 0.9205, 0.8565, 0.1299], ["W", 0.4174, 0.5205, 0.067], ["S", 0.0816, 0.1895, 0.0032], ["S", 0.086, 0.188, 0.1285], ["W", 0.5846, 0.8556, 0.0676], ["S", 0.2507, 0.5222, 0.0049], ["S", 0.2522, 0.5221, 0.1311], ["W", 0.5836, 0.3547, 0.0677], ["S", 0.2517, 0.0204, 0.0023], ["S", 0.2508, 0.0227, 0.1289], ["W", 0.7511, 0.6891, 0.068], ["S", 0.4197, 0.3559, 0.0026], ["S", 0.4127, 0.3504, 0.1285], ["W", 0.9162, 0.0211, 0.0666], ["S", 0.5844, 0.6889, 0.0045], ["S", 0.5829, 0.6873, 0.1308], ["W", 0.751, 0.1886, 0.0681], ["S", 0.4183, 0.8552, 0.0039], ["S", 0.4183, 0.8571, 0.1304], ["W", 0.9202, 0.5239, 0.0694], ["S", 0.587, 0.1904, 0.0044], ["S", 0.5829, 0.1881, 0.1307], ["W", 0.0851, 0.8549, 0.0661], ["S", 0.7538, 0.5217, 0.0064], ["S", 0.7503, 0.5217, 0.1313], ["W", 0.0846, 0.3562, 0.0683], ["S", 0.7496, 0.0226, 0.004], ["S", 0.7516, 0.0216, 0.1309], ["La", 0.5514, 0.4063, 0.7384], ["La", 0.9478, 0.344, 0.3179], ["O", 0.396, 0.5915, 0.4268], ["La", 0.5133, 0.6644, 0.8514], ["O", 0.5597, 0.137, 0.3336], ["O", 0.4699, 0.3536, 0.357], ["O", 0.3013, 0.965, 0.7778], ["O", 0.9941, 0.5351, 0.8436], ["O", 0.5619, 0.6077, 0.6786], ["O", 0.4212, 0.1773, 0.7026], ["O", 0.5918, 0.3384, 0.5974], ["La", 0.8827, 0.7139, 0.8301], ["O", 0.2621, 0.2045, 0.268], ["Nb", 0.1623, 0.2824, 0.7788], ["La", 0.9196, 0.1171, 0.6561], ["O", 0.3177, 0.2416, 0.5278], ["O", 0.5271, 0.4416, 0.2259], ["O", 0.1902, 0.1079, 0.4134], ["O", 0.1477, 0.1044, 0.7768], ["La", 0.7384, 0.6243, 0.263], ["La", 0.6647, 0.3238, 0.8651], ["La", 0.9311, 0.6238, 0.4512], ["O", 0.6678, 0.5589, 0.8907], ["O", 0.8396, 0.7812, 0.4772], ["O", 0.6541, 0.1345, 0.5154], ["O", 0.0012, 0.2755, 0.8108], ["La", 0.6193, 0.645, 0.4035], ["O", 0.0108, 0.7976, 0.7453], ["O", 0.9517, 0.1313, 0.4599], ["O", 0.8192, 0.436, 0.5289], ["O", 0.7883, 0.8584, 0.2406], ["O", 0.8503, 0.7099, 0.354], ["La", 0.5204, 0.0379, 0.7291], ["O", 0.9764, 0.6793, 0.2585], ["La", 0.0569, 0.4006, 0.8932], ["La", 0.6535, 0.6557, 0.5913], ["O", 0.489, 0.1661, 0.4313], ["Nb", 0.7869, 0.4244, 0.6145], ["Nb", 0.6343, 0.3297, 0.3681], ["O", 0.7622, 0.9997, 0.7363], ["O", 0.2502, 0.9036, 0.6685], ["O", 0.7552, 0.4905, 0.7924], ["O", 0.2716, 0.5552, 0.5951], ["O", 0.6826, 0.4702, 0.4287], ["La", 0.2274, 0.7334, 0.8189], ["Nb", 0.6009, 0.9965, 0.5717], ["O", 0.0634, 0.9476, 0.3132], ["O", 0.4848, 0.7935, 0.7124], ["O", 0.5174, 0.8661, 0.8327], ["O", 0.138, 0.9375, 0.5576], ["O", 0.692, 0.2014, 0.788], ["La", 0.9422, 0.963, 0.39], ["La", 0.2889, 0.6845, 0.368], ["La", 0.3095, 0.0898, 0.3352], ["O", 0.4026, 0.8622, 0.4363], ["La", 0.3048, 0.5499, 0.6869], ["O", 0.1805, 0.4223, 0.5016], ["La", 0.2751, 0.081, 0.8568], ["O", 0.7434, 0.418, 0.3094], ["O", 0.1818, 0.4252, 0.3535], ["O", 0.8689, 0.6228, 0.6098], ["O", 0.6254, 0.0653, 0.6409], ["La", 0.3568, 0.6811, 0.5083], ["O", 0.1083, 0.0487, 0.6707], ["O", 0.2069, 0.2801, 0.8665], ["La", 0.6408, 0.8869, 0.2899], ["O", 0.6794, 0.7178, 0.7775], ["La", 0.0204, 0.0873, 0.2501], ["O", 0.3419, 0.4441, 0.7718], ["O", 0.1104, 0.844, 0.8636], ["O", 0.7806, 0.8597, 0.8775], ["O", 0.6769, 0.8802, 0.3833], ["La", 0.3281, 0.4388, 0.277], ["O", 0.7848, 0.298, 0.4014], ["O", 0.7747, 0.8577, 0.6501], ["Nb", 0.0428, 0.7538, 0.3252], ["O", 0.4712, 0.5184, 0.5327], ["O", 0.0961, 0.8319, 0.4104], ["O", 0.0989, 0.3074, 0.7124], ["La", 0.1273, 0.7461, 0.5952], ["O", 0.2447, 0.8464, 0.317], ["La", 0.5736, 0.3223, 0.5025], ["O", 0.577, 0.8145, 0.5563], ["Nb", 0.66, 0.802, 0.714], ["O", 0.1408, 0.6965, 0.5066], ["O", 0.6969, 0.1418, 0.2558], ["O", 0.9086, 0.3489, 0.6183], ["O", 0.2833, 0.5882, 0.8721], ["La", 0.6368, 0.0548, 0.4219], ["La", 0.9312, 0.2919, 0.523], ["La", 0.3301, 0.1345, 0.6173], ["O", 0.5666, 0.6459, 0.3121], ["O", 0.3379, 0.362, 0.6337], ["La", 0.759, 0.0556, 0.8345], ["O", 0.0829, 0.326, 0.2491], ["O", 0.8166, 0.2318, 0.8964], ["O", 0.4016, 0.9273, 0.56], ["Nb", 0.2777, 0.3808, 0.5658], ["O", 0.8141, 0.0605, 0.569], ["O", 0.3757, 0.7055, 0.2731], ["O", 0.7491, 0.4061, 0.6889], ["La", 0.2705, 0.9636, 0.471], ["La", 0.9162, 0.4239, 0.7553], ["La", 0.9658, 0.9915, 0.5276], ["O", 0.0404, 0.5907, 0.3612], ["O", 0.8972, 0.1002, 0.3227], ["O", 0.4751, 0.078, 0.8918], ["Nb", 0.1643, 0.9591, 0.7228], ["O", 0.1535, 0.5941, 0.7404], ["La", 0.2384, 0.3332, 0.428], ["O", 0.4645, 0.2896, 0.8237], ["O", 0.0862, 0.2247, 0.5787], ["H", 0.317, 0.7407, 0.2588], ["H", 0.4894, 0.3418, 0.2317], ["H", 0.6773, 0.1794, 0.224], ["H", 0.6301, 0.1469, 0.2888], ["H", 0.3065, 0.3487, 0.8688], ["H", 0.6948, 0.6006, 0.9258], ["H", 0.8127, 0.876, 0.9142], ["H", 0.4904, 0.9991, 0.8856]]}, "definitions": "The barrier for holes is the channel's valence edge less the insulator's, and that for electrons is the insulator's conduction edge less the channel's. By our own rule, the glass's valence edge passes over one filled level for every 20 anions, which in oxides usually puts it 0.2 to 0.7 eV under the highest, and with nitrogen can put it further. Its conduction edge passes over up to as many empty levels that are spread over fewer than ten atoms.", "run_times": ["r²SCAN and HSE06 on the channel in our DFT code, 2 runs (3 to 12 atoms): 22 to 28 s each on 16 vCPUs (AMD EPYC, Intel Xeon).", "melt, quench and vibrations of the glass with PET-MAD, 6 runs (92 atoms): 1,123 to 1,785 s each on 4 vCPUs (AMD EPYC, Intel Xeon).", "r²SCAN relaxation of the glass in our DFT code, 6 runs (92 atoms): 192 to 1,268 s each on 16 vCPUs (AMD EPYC, Intel Xeon).", "levels of the glass in our DFT code, once with HSE06 and twice with dielectric-dependent PBE0, 6 runs (92 atoms): 231 to 415 s each on 16 vCPUs (AMD EPYC, Intel Xeon).", "melt and quench of the film with PET-MAD, 16 runs (120 atoms): 794 to 2,094 s each on 4 vCPUs (AMD EPYC, Intel Xeon).", "relaxation of the sheet on the film with PET-MAD and D3, 16 runs (156 atoms): 284 to 570 s each on 4 vCPUs (AMD EPYC, Intel Xeon).", "r²SCAN+rVV10 relaxation of the stack in our DFT code, 16 runs (156 atoms): 83 to 172 s each on 16 vCPUs (AMD EPYC, Intel Xeon)."]}